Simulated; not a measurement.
{"material": "amorphous SiO₂/largely crystalline HfO₂ with an oxide layer of 75% Ba and 25% Cs", "family": "dipole layers between amorphous silica and largely crystalline hafnia", "design": {"dopant": "Ba", "codopant": "Cs", "share": 25}, "added_cations_1e14_per_cm2": {"Ba": 5.44, "Cs": 1.81}, "method": "Learned potentials made this structure. NEP89 quenched the two films, and PET-MAD relaxed them, and then, with every mass set to 25 u, melted the middle of the stack at 5000 K, held it at 3200 K for 4.5 ps, cooled it to 1400 K in 9 ps and then to 100 K, and relaxed it. r²SCAN at 500 eV (PAW, Γ point, dipole correction) then relaxed it for up to 12 steps, towards 0.12 eV/Å. Atoms tagged 0 stayed where the potentials put them, and those tagged 2 moved as one body. The undoped stacks' and crystalline oxides' values were calculated beforehand in the DFT code, with the same PAW files. A threshold shift is the vacuum step of a blank, which is the same stack with a layer of HfO₂, less this stack's.", "check_against_measurements": "This method missed its check: for six elements, differences between mean shifts were 0.32 V off, where 0.25 was allowed and predicting no change gives 0.44. That supports a large change's direction, and not its size. The other quantities are unchecked. No measured shift was compared for Ba. No measured shift was compared for Cs.", "limits": "There is no silicon channel, gate metal or fixed charge, and the layer was put at the interface by hand. The potentials have no explicit long-range electrostatics. PET-MAD's energies favour large dipoles more than r²SCAN's do, so it probably exaggerates differences between layers. The slab's free faces can set its gap. The melt's height is fixed by an assumed volume for each oxide, which the added thickness mostly repeats.", "note": "This is one small glass. Its step scatters from glass to glass by 0.6 to 1.2 V, depending on the layer, so only the mean of many is a prediction. A state's shares are as the DFT code divides it among the atoms, and another division would give other shares.", "zero_of_the_shifts": "The blank only adds HfO₂ to HfO₂, which should shift nothing, yet its vacuum step lies 0.26 ± 0.05 V from that of the stack with no layer, for an unknown cause. So the zero of these shifts is unsure by about that much, and those from the blank were mostly more negative than the measured ones.", "threshold_shift_of_all_cells_V": {"mean": -1.542, "standard_error": 0.089, "cells": 127, "mean_from_the_stack_with_no_layer": -1.273}, "r2SCAN": {"vacuum_step_hafnia_less_silica_eV": -1.26, "slab_gap_eV": 4.149, "highest_filled_state_shares": {"O": 0.96, "Si": 0.03, "Hf": 0.0, "Ba": 0.01, "Cs": 0.0}, "lowest_empty_state_shares": {"O": 0.53, "Si": 0.02, "Hf": 0.1, "Ba": 0.25, "Cs": 0.11}, "threshold_shift_V": -0.325, "largest_force_left_eV_per_angstrom": 0.106, "dopants": {"Ba": {"effective_coordination_number": 5.45, "oxygen_bond_angstrom": 2.682, "share_of_its_oxygens_on_Si": 0.56, "share_of_its_oxygens_on_Hf": 0.44}, "Cs": {"effective_coordination_number": 7.85, "oxygen_bond_angstrom": 3.12, "share_of_its_oxygens_on_Si": 0.75, "share_of_its_oxygens_on_Hf": 0.31}}, "Si_O_Si_bridges": 44, "oxygens_on_one_Si": 8, "O_O_bonds": 0}, "structure_from_the_learned_potentials": {"cell_angstrom": [10.5, 10.5, 30.0], "elements": "O O Si O O O O Si O O O Si O O O Si O Si Si O O O O O O O Si O Si Si O O O Si O O Si O Si O Si O O O O Si O O Si O Si O O O O Si O O Si O O Si Si O O Si Si O Si Si O O O Hf O Hf O Hf Hf Hf Hf Hf O O O O O Hf O O O O O O O Hf O Hf O Hf O Hf O O Hf O Hf O Hf O O O Hf O O O O Hf O O O O O Hf O Hf Hf O O O Hf O Hf O O O O Hf O Hf O O O O Ba O Ba Cs O Cs O O Ba O Ba Ba O Ba O", "tags": "011101100111100111110100110110010101000001100110000011000111101100001101111222121222221211121211222122211122121111222122121211211211111122222121111111111111111", "positions_angstrom": [[8.967, 6.445, 8.342], [2.976, 0.364, 14.68], [1.936, 3.467, 12.075], [5.462, 6.466, 10.022], [9.405, 0.626, 8.229], [9.37, 6.898, 12.863], [9.315, 5.038, 10.526], [9.169, 3.607, 6.474], [5.308, 5.463, 5.515], [9.067, 2.531, 10.938], [4.654, 1.97, 13.619], [8.198, 7.798, 12.23], [5.591, 7.175, 18.929], [7.286, 8.563, 8.106], [1.901, 3.538, 7.755], [3.281, 1.076, 13.31], [8.132, 0.231, 10.357], [2.193, 4.413, 9.119], [9.584, 10.338, 9.624], [2.906, 9.459, 9.904], [4.008, 9.13, 7.595], [4.407, 3.602, 8.64], [6.119, 5.39, 7.947], [0.86, 5.498, 9.016], [4.926, 8.594, 11.401], [5.652, 4.162, 13.066], [3.455, 10.267, 8.591], [6.864, 1.819, 12.101], [3.448, 9.289, 11.451], [6.698, 5.622, 6.396], [3.082, 10.198, 5.433], [0.19, 10.431, 10.749], [2.336, 0.606, 7.767], [5.515, 2.665, 12.407], [7.866, 4.524, 6.048], [2.029, 1.978, 12.75], [9.377, 0.523, 6.602], [7.292, 7.122, 6.04], [1.704, 3.716, 6.153], [3.676, 7.601, 5.3], [1.979, 0.696, 6.172], [3.813, 0.232, 12.061], [2.391, 8.535, 12.353], [3.804, 6.419, 7.48], [4.608, 0.813, 9.113], [4.338, 5.073, 13.512], [6.674, 2.363, 9.525], [8.884, 2.026, 6.149], [8.414, 7.812, 9.017], [9.402, 3.874, 8.059], [4.685, 5.792, 8.671], [0.396, 0.261, 6.024], [2.032, 3.464, 10.458], [2.934, 4.341, 13.054], [2.661, 4.949, 5.59], [9.754, 5.168, 8.964], [0.123, 4.007, 5.791], [0.427, 3.98, 12.349], [7.656, 1.744, 10.636], [4.324, 6.365, 12.551], [8.122, 7.699, 10.583], [7.172, 8.71, 6.472], [9.393, 3.95, 11.745], [4.637, 2.697, 11.07], [8.358, 9.813, 6.103], [4.127, 9.036, 5.979], [3.829, 6.07, 5.897], [2.122, 2.226, 5.596], [5.385, 7.054, 11.515], [5.012, 2.391, 9.468], [5.762, 9.239, 5.806], [9.717, 8.792, 9.034], [8.493, 7.511, 19.427], [7.204, 3.606, 18.972], [5.489, 9.72, 18.978], [3.763, 9.474, 23.166], [0.261, 5.593, 24.646], [2.01, 1.638, 24.269], [5.022, 6.239, 17.198], [7.258, 4.23, 23.176], [7.07, 8.459, 18.278], [2.011, 6.89, 24.274], [9.001, 5.641, 22.694], [7.263, 8.038, 24.7], [8.999, 0.39, 22.682], [0.261, 8.036, 24.696], [3.599, 4.255, 21.066], [0.26, 4.227, 23.171], [9.014, 9.998, 18.847], [7.48, 4.417, 20.856], [8.481, 1.997, 19.282], [5.514, 8.36, 22.885], [3.592, 7.589, 17.33], [2.01, 5.64, 22.69], [0.495, 1.513, 20.082], [10.443, 8.427, 19.061], [7.258, 2.785, 24.698], [7.26, 9.476, 23.166], [9.007, 3.114, 22.882], [9.095, 5.671, 20.441], [9.01, 8.36, 22.882], [0.26, 9.475, 23.167], [7.255, 0.343, 24.64], [0.19, 4.46, 21.006], [5.412, 0.497, 20.567], [0.202, 8.318, 17.196], [9.006, 1.64, 24.268], [5.509, 3.114, 22.884], [3.861, 8.358, 19.262], [5.512, 5.642, 22.692], [3.051, 2.162, 17.824], [7.191, 10.001, 16.874], [1.981, 0.336, 20.61], [2.437, 4.662, 18.808], [3.762, 0.34, 24.639], [2.012, 3.111, 22.879], [0.261, 2.784, 24.691], [9.166, 0.582, 20.591], [5.508, 0.391, 22.68], [3.761, 8.035, 24.696], [5.338, 4.402, 18.117], [2.011, 8.361, 22.882], [3.843, 9.653, 21.02], [5.512, 6.889, 24.278], [3.218, 7.072, 20.479], [3.87, 3.26, 19.319], [5.509, 1.636, 24.269], [3.522, 1.592, 20.488], [7.356, 2.665, 17.044], [0.253, 0.343, 24.639], [8.395, 0.971, 17.41], [10.005, 1.261, 16.405], [2.04, 5.541, 20.575], [8.472, 3.961, 13.013], [0.415, 6.717, 19.945], [1.995, 9.436, 19.105], [7.258, 5.594, 24.656], [9.01, 6.891, 24.278], [3.758, 2.783, 24.698], [3.761, 4.227, 23.173], [2.008, 0.388, 22.686], [0.143, 9.625, 21.017], [3.761, 5.593, 24.648], [5.757, 2.219, 19.537], [1.648, 10.451, 16.735], [8.814, 4.802, 18.649], [7.828, 5.57, 14.604], [1.536, 6.988, 14.911], [4.541, 5.402, 15.102], [5.721, 9.214, 14.43], [7.281, 10.249, 20.992], [3.26, 5.543, 9.585], [0.406, 3.296, 18.205], [6.688, 7.177, 16.651], [9.792, 0.642, 12.978], [4.99, 2.124, 16.288], [6.727, 7.011, 12.49], [0.789, 7.537, 10.833], [8.198, 9.252, 12.872]]}, "structure_after_r2SCAN": {"cell_angstrom": [10.5, 10.5, 30.0], "elements": "O O Si O O O O Si O O O Si O O O Si O Si Si O O O O O O O Si O Si Si O O O Si O O Si O Si O Si O O O O Si O O Si O Si O O O O Si O O Si O O Si Si O O Si Si O Si Si O O O Hf O Hf O Hf Hf Hf Hf Hf O O O O O Hf O O O O O O O Hf O Hf O Hf O Hf O O Hf O Hf O Hf O O O Hf O O O O Hf O O O O O Hf O Hf Hf O O O Hf O Hf O O O O Hf O Hf O O O O Ba O Ba Cs O Cs O O Ba O Ba Ba O Ba O", "tags": "011101100111100111110100110110010101000001100110000011000111101100001101111222121222221211121211222122211122121111222122121211211211111122222121111111111111111", "positions_angstrom": [[8.967, 6.445, 8.342], [2.675, 0.216, 14.484], [1.802, 3.415, 11.994], [5.501, 6.461, 9.954], [9.405, 0.626, 8.229], [9.306, 6.985, 12.854], [9.278, 5.056, 10.516], [9.169, 3.607, 6.474], [5.308, 5.463, 5.515], [8.942, 2.57, 10.971], [4.459, 1.869, 13.591], [8.085, 7.815, 12.228], [4.868, 7.117, 18.685], [7.286, 8.563, 8.106], [1.901, 3.538, 7.755], [3.098, 0.998, 13.178], [8.071, 0.26, 10.334], [2.194, 4.421, 9.104], [9.539, 10.346, 9.636], [2.835, 9.426, 9.843], [4.008, 9.13, 7.595], [4.365, 3.611, 8.632], [6.119, 5.39, 7.947], [0.86, 5.498, 9.016], [4.88, 8.551, 11.296], [5.522, 4.079, 13.058], [3.455, 10.267, 8.591], [6.758, 1.778, 12.103], [3.393, 9.218, 11.366], [6.698, 5.622, 6.396], [3.082, 10.198, 5.433], [0.09, 10.406, 10.812], [2.336, 0.606, 7.767], [5.381, 2.579, 12.426], [7.866, 4.524, 6.048], [1.874, 1.922, 12.631], [9.377, 0.523, 6.602], [7.292, 7.122, 6.04], [1.704, 3.716, 6.153], [3.676, 7.601, 5.3], [1.979, 0.696, 6.172], [3.712, 0.178, 11.956], [2.392, 8.432, 12.302], [3.804, 6.419, 7.48], [4.608, 0.813, 9.113], [4.204, 5.016, 13.359], [6.613, 2.406, 9.523], [8.884, 2.026, 6.149], [8.414, 7.812, 9.017], [9.402, 3.874, 8.059], [4.685, 5.792, 8.671], [0.396, 0.261, 6.024], [1.943, 3.444, 10.397], [2.805, 4.286, 12.948], [2.661, 4.949, 5.59], [9.754, 5.168, 8.964], [0.123, 4.007, 5.791], [0.326, 3.968, 12.33], [7.562, 1.758, 10.634], [4.249, 6.274, 12.367], [8.096, 7.736, 10.58], [7.172, 8.71, 6.472], [9.283, 3.993, 11.756], [4.545, 2.656, 11.059], [8.358, 9.813, 6.103], [4.127, 9.036, 5.979], [3.829, 6.07, 5.897], [2.122, 2.226, 5.596], [5.347, 7.014, 11.433], [4.958, 2.4, 9.464], [5.762, 9.239, 5.806], [9.699, 8.808, 9.026], [7.775, 7.315, 19.077], [6.462, 3.347, 18.461], [4.523, 9.661, 18.364], [2.959, 9.191, 22.618], [-0.543, 5.31, 24.098], [1.206, 1.354, 23.721], [4.48, 6.089, 16.911], [6.454, 3.947, 22.628], [6.348, 8.42, 18.082], [1.207, 6.606, 23.726], [8.197, 5.357, 22.146], [6.459, 7.755, 24.153], [8.195, 0.106, 22.135], [-0.543, 7.752, 24.149], [2.801, 4.011, 20.534], [-0.544, 3.944, 22.623], [8.362, 9.75, 18.303], [6.713, 4.13, 20.335], [7.742, 1.73, 18.788], [4.71, 8.076, 22.337], [2.941, 7.332, 16.888], [1.206, 5.356, 22.143], [-0.31, 1.291, 19.637], [9.73, 8.134, 18.553], [6.454, 2.502, 24.15], [6.456, 9.193, 22.618], [8.203, 2.83, 22.334], [8.313, 5.426, 19.929], [8.206, 8.076, 22.334], [-0.544, 9.192, 22.62], [6.451, 0.06, 24.092], [-0.599, 4.186, 20.466], [4.58, 0.282, 20.051], [-0.555, 7.89, 16.689], [8.202, 1.356, 23.72], [4.705, 2.83, 22.337], [3.058, 8.139, 18.781], [4.708, 5.359, 22.144], [2.17, 1.789, 17.531], [6.437, 9.896, 16.559], [1.221, 0.147, 20.055], [1.677, 4.426, 18.26], [2.958, 0.057, 24.091], [1.208, 2.827, 22.331], [-0.543, 2.5, 24.144], [8.418, 0.298, 20.066], [4.704, 0.107, 22.133], [2.957, 7.751, 24.148], [4.638, 4.23, 17.77], [1.207, 8.077, 22.334], [3.03, 9.413, 20.495], [4.708, 6.606, 23.731], [2.331, 6.856, 19.958], [3.101, 3.038, 18.812], [4.705, 1.353, 23.721], [2.785, 1.393, 20.099], [6.679, 2.41, 16.552], [-0.551, 0.059, 24.091], [7.772, 0.776, 16.906], [9.378, 0.989, 15.836], [1.239, 5.274, 20.044], [8.386, 4.068, 13.038], [-0.37, 6.402, 19.383], [1.192, 9.23, 18.538], [6.454, 5.31, 24.108], [8.206, 6.607, 23.73], [2.954, 2.499, 24.15], [2.957, 3.943, 22.625], [1.204, 0.104, 22.138], [-0.599, 9.368, 20.486], [2.957, 5.309, 24.1], [4.982, 1.952, 18.976], [0.911, 9.977, 16.11], [8.028, 4.589, 18.102], [7.649, 5.641, 14.69], [1.114, 6.381, 14.676], [4.266, 5.456, 14.911], [5.198, 8.849, 14.237], [6.471, 9.865, 20.291], [3.266, 5.538, 9.594], [-0.305, 3.023, 17.713], [6.147, 7.097, 16.504], [9.45, 0.678, 12.999], [4.368, 1.195, 16.29], [6.657, 6.938, 12.43], [0.695, 7.538, 10.845], [7.918, 9.243, 12.897]]}, "run_times": ["melt and quench of 2 cells with the learned potential PET-MAD, 64 runs (159 atoms): 1,975 to 6,452 s each on 4 vCPUs (AMD EPYC, Intel Xeon).", "r²SCAN relaxation, 127 runs (159 atoms): 155 to 1,009 s each on 16 vCPUs (AMD EPYC, Intel Xeon).", "HSE06 single point, 4 runs (159 atoms): 439 to 896 s each on 16 vCPUs (AMD EPYC, Intel Xeon).", "r²SCAN relaxation (159 atoms): 468 s on 16 vCPUs (AMD EPYC)."]}